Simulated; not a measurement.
{"molecule": "HfH4", "what": "How hafnium tetrahydride ionises, takes up an electron and breaks into ions, in the gas", "formula": "H4Hf", "about": "Each species is calculated as one molecule in vacuum, in its lowest form found. Molecules are chosen to fill series, and some have never been made.", "series": ["The ions of MH4, in the gas", "The ions of HfH3X, in the gas", "The ions of HfX4, in the gas", "The ions of HfCp₄₋ₙHₙ, in the gas", "The ions of HfHₙ, in the gas", "The ions of HfH₄₋ₙ(vinyl)ₙ, in the gas", "The ions of HfH₄₋ₙFₙ, in the gas", "The ions of HfH₄₋ₙClₙ, in the gas", "The ions of HfH₄₋ₙ(NHMe)ₙ, in the gas", "The ions of HfH₄₋ₙ(NMe2)ₙ, in the gas", "The ions of HfH₄₋ₙ(SH)ₙ, in the gas", "Ions by the loss of H from MH4, in the gas", "Ions by the loss of H from HfH3X, in the gas", "Ions by the loss of X from HfH3X, in the gas", "Ions by the loss of X from HfX4, in the gas", "Ions by the loss of H from HfCp₄₋ₙHₙ, in the gas", "Ions by the loss of H from HfHₙ, in the gas", "Ions by the loss of H from HfH₄₋ₙFₙ, in the gas", "Ions by the loss of H from HfH₄₋ₙClₙ, in the gas"], "method": {"program": "PySCF 2.15.1, with density fitting. Our own code converges most of its orbitals, by direct minimisation, moves the atoms, and does some of its sums in a faster order.", "structures": "Relaxed in ωB97X-D3(BJ) and def2-TZVP (def2-SVP on C and H past 12 atoms), with core potentials beyond Kr, and with diffuse s and p functions for an anion. Differences of its forces gave the harmonic vibrations. Hirshfeld's charges and spins rest on spherical, spin-restricted Hartree–Fock atoms in their ground configurations, with fractional fillings.", "search": "A neutral's shapes, conformers and spins were searched with the learned potential OrbMol-v2, and then with DFT. Each ion was relaxed in its likely spins, first in def2-SVP, from the neutral's structure, from forms that the potential proposed and, with up to 8 atoms, from stretched and bent ones. It's the lowest form that any start reached, even if its bonds changed. Other isomers weren't searched for, and may lie lower.", "energies": "Differences of single points on those structures, with all electrons and scalar relativity (X2C), in x2c-TZVPPall with diffuse s, p and d functions (on H, x2c-TZVPall with a diffuse s). Each electronic state is the lowest found in ωB97X-D3(BJ), and the other methods start from it. Open shells are unrestricted, and so is a singlet where that was found to lower it. The main method is ωB97M-V, whose VV10 term is added after convergence, and B2GP-PLYP is a double hybrid. Each species has the spin that is lowest in ωB97M-V, unless all three other functionals put another lower. PBE0, and r²SCAN more so, tend to spread a hole or an extra electron too widely, which makes such ions too stable. An anion counts only if it holds its electron, in ωB97M-V and at its own structure, since the energy of one that doesn't depends on the basis.", "CCSD(T)": "On BHandHLYP's determinant of the same state, in x2c-QZVPPall with diffuse s to f functions (on H, x2c-TZVPPall with diffuse s and p). The empty orbitals are cut to the natural ones with fillings over about 10⁻⁴, and MP2 adds the rest. The valence is correlated, with the outer core of groups 1 to 12 and the filled d shell of groups 13 and 14. It isn't extrapolated to a complete basis.", "shared_terms": "Every method's value includes the same spin–orbit shift, from two-component X2C with Boettger's screening, in a split-valence basis, with 30% exact and 70% non-collinear Slater exchange, whose spin part is scaled where a transition metal's spin would otherwise change. In tests that scaling itself lowered a state by up to 0.14 eV (2% of an ionisation energy), and which states had it isn't recorded. The shift can also miss much of a degenerate level's lowering, which matters most in small radicals of heavy metals. Adiabatic values and thresholds are for 0 K, with the same unscaled zero-point energies. Vertical ones have none. An affinity is positive where the anion lies below the neutral.", "neutrals_whose_search_was_refined_in_PBE0-D3(BJ)_in_dft": ["HfH4", "HfH3"]}, "checks_against_measurements": ["On 24 measured vertical ionisation energies of transition metals' compounds (d⁰ and d¹⁰ halides and oxides, metallocenes and two carbonyls), ωB97M-V is off by a mean of 0.22 eV (2.3%), which passes the limit of 5% that was set beforehand, as do its trends. It had no case like this one, so this counts as unchecked.", "On 23 measured adiabatic ionisation energies of transition metals' compounds (small oxides, carbonyls, Cp compounds and three monofluorides), ωB97M-V is off by a mean of 0.22 eV (2.9%), which passes the limit of 5% that was set beforehand, as do its trends. It had no case like this one, so this counts as unchecked.", "On 36 measured adiabatic electron affinities of transition metals' compounds (mostly oxides and carbonyls, with only two halides), ωB97M-V is off by a mean of 0.20 eV (9.8%), which passes the limit of 12% that was set beforehand, as do its trends. Its mean signed error is -5.6%, and its largest is 0.82 eV. Its differences between related molecules are 32% off, and 71 of the 72 that are clearly not zero have the right sign. The other methods' mean errors are PBE0-D3(BJ) 9.5% on 36, r²SCAN-D4 10.7% on 36, B2GP-PLYP-D3(BJ) 18.5% on 36, CCSD(T) 4.9% on 30.", "On 14 measured vertical detachment energies (two thirds of them of metal halides' closed-shell anions), ωB97M-V is off by a mean of 0.13 eV (2.7%), but that is too few to judge. It gave no value for 1 more. Its mean signed error is -2.0%, and its largest is 0.22 eV. Its differences between related molecules are 17% off, and 5 of the 5 that are clearly not zero have the right sign. The other methods' mean errors are PBE0-D3(BJ) 11.1% on 14, r²SCAN-D4 15.0% on 14, B2GP-PLYP-D3(BJ) 5.4% on 14, CCSD(T) 1.2% on 14.", "On 16 measured thresholds of dissociative ionisation (of halomethanes, three hydrides and three carbonyls), ωB97M-V is off by a mean of 0.25 eV (2.1%), which passes the limit of 3% that was set beforehand, as do its trends. It had no case like this one, so this counts as unchecked.", "Vertical affinities and the other thresholds have no check of their own."], "check_of_the_search": "120 of these molecules, of up to 25 atoms, were drawn at random and calculated again from other starts, with twice the search. Of 63 main-group ones, 59 kept their ionisation energies and adiabatic affinity within 0.05 eV (about 0.5% of an ionisation energy), and in 1 a value changed by over 0.2 eV or only one search found the ion. Of 57 with a transition metal, 54 kept their ionisation energies and adiabatic affinity within 0.05 eV (about 0.5% of an ionisation energy), and in none a value changed by over 0.2 eV or only one search found the ion.", "check_in_a_second_code": "Psi4 1.11 repeated ωB97M-V's single points for 56 small molecules drawn at random, from its own first guess and with no search for the electronic state. Of 99 adiabatic ionisation energies and affinities, 88 agree within 0.02 eV (about 0.2% of an ionisation energy, or 1% of an affinity), and 9 differ by over 0.1 eV. In 8 of those Psi4's total energies are the higher, as they would be if it stopped in a higher state. The median difference is 0.3 meV. ", "doubts": ["Some of these results are doubtful; see the notes after them."], "ionisation": {"vertical_ionisation_energy": {"eV": {"ωB97M-V": 11.0, "PBE0-D3(BJ)": 10.69, "r²SCAN-D4": 10.56, "B2GP-PLYP-D3(BJ)": 11.01, "CCSD(T)": 11.13}, "agreement": "They agree on its sign, and span 0.57 eV (5% of ωB97M-V's).", "of_which_eV": {"spin–orbit": 0.0}}, "adiabatic_ionisation_energy": {"the_ion_is": "rearranged", "eV": {"ωB97M-V": 8.96, "PBE0-D3(BJ)": 8.85, "r²SCAN-D4": 8.86, "B2GP-PLYP-D3(BJ)": 8.86, "CCSD(T)": 8.93}, "agreement": "They agree on its sign, and span 0.11 eV (1% of ωB97M-V's).", "of_which_eV": {"zero-point": 0.08, "spin–orbit": -0.01}}, "the_ion's_relaxation_from_the_neutral's_structure_in_ωB97M-V_eV": -2.11, "the_orbital_that_is_emptied_in_ωB97M-V": {"percent_on": {"H 1s": 68, "Hf 5d": 27, "beyond the free atoms' filled and partly filled shells": 5}, "rms_radius_Å": 1.9, "without_that_electron_it_is_a": "doublet"}, "notes": ["HfH4⁺ has 1 new H–H contact at a bonding distance (0.77 Å).", "A spectrum is unlikely to show the adiabatic value, since that form is so unlike the neutral, and a barrier may lie between them.", "In the search's def2-SVP, the lowest form with the neutral's bonds is a doublet 1.8 eV higher, which may not be a minimum."]}, "attachment": {"vertical_electron_affinity": {"eV": {"ωB97M-V": 0.31, "PBE0-D3(BJ)": 0.32, "r²SCAN-D4": 0.36, "B2GP-PLYP-D3(BJ)": 0.17, "CCSD(T)": 0.21}, "agreement": "They agree on its sign, and span 0.19 eV (61% of ωB97M-V's).", "of_which_eV": {"spin–orbit": 0.02}}, "adiabatic_electron_affinity": {"eV": {"ωB97M-V": 0.5, "PBE0-D3(BJ)": 0.51, "r²SCAN-D4": 0.58, "B2GP-PLYP-D3(BJ)": 0.39, "CCSD(T)": 0.47}, "agreement": "They agree on its sign, and span 0.19 eV (38% of ωB97M-V's).", "of_which_eV": {"zero-point": 0.12, "spin–orbit": -0.01}}, "anion's_vertical_detachment_energy": {"eV": {"ωB97M-V": 0.9, "PBE0-D3(BJ)": 0.9, "r²SCAN-D4": 0.99, "B2GP-PLYP-D3(BJ)": 0.78, "CCSD(T)": 0.8}, "agreement": "They agree on its sign, and span 0.21 eV (23% of ωB97M-V's).", "of_which_eV": {"spin–orbit": 0.02}}, "the_ion's_relaxation_from_the_neutral's_structure_in_ωB97M-V_eV": -0.1, "the_extra_electron's_orbital_in_the_relaxed_anion_in_ωB97M-V": {"percent_on": {"Hf 5d": 91, "Hf 6s": 4, "beyond the free atoms' filled and partly filled shells": 4}, "rms_radius_Å": 1.6, "without_that_electron_it_is_a": "singlet"}}, "breaking": {"a_threshold_is": "The least energy that an electron has to bring, for two parts at rest in their lowest forms. An ion can appear later than that, since no barrier or rate of breaking is calculated, and attachment happens only at the molecule's resonances, which aren't calculated either. A negative threshold means that the step gives out energy. To break a bond into neutrals or an ion pair, an electron usually has to excite the molecule first, which can take several eV more than the energy given. Only the breaks that are listed were calculated, and another, such as one within a ligand or the loss of H2 or HX, may need less.", "breaks": [{"parts": [{"species": "HfH3", "name": "hafnium trihydride", "spins": {"HfH3": "doublet", "HfH3⁺": "singlet", "HfH3⁻": "singlet"}, "in_ωB97M-V_eV": {"adiabatic ionisation energy": 7.31, "adiabatic electron affinity": 0.44}}, {"species": "H", "name": "hydrogen atom", "spins": {"H": "doublet", "H⁺": "singlet", "H⁻": "singlet"}, "in_ωB97M-V_eV": {"adiabatic ionisation energy": 13.45, "adiabatic electron affinity": 0.76}}], "thresholds": [{"bond dissociation energy at 0 K": "HfH4 → HfH3 + H", "eV": {"ωB97M-V": 3.39, "PBE0-D3(BJ)": 3.23, "r²SCAN-D4": 3.26, "B2GP-PLYP-D3(BJ)": 3.31, "CCSD(T)": 3.38}, "agreement": "They agree on its sign, and span 0.16 eV (5% of ωB97M-V's).", "of_which_eV": {"zero-point": -0.23, "spin–orbit": 0.0}}, {"dissociative ionisation": "e⁻ + HfH4 → HfH3⁺ + H + 2 e⁻", "eV": {"ωB97M-V": 10.7, "PBE0-D3(BJ)": 10.58, "r²SCAN-D4": 10.71, "B2GP-PLYP-D3(BJ)": 10.62, "CCSD(T)": 10.69}, "agreement": "They agree on its sign, and span 0.13 eV (1% of ωB97M-V's).", "of_which_eV": {"zero-point": -0.16, "spin–orbit": 0.0}, "dissociation_energy_of_HfH4⁺_into_these_in_ωB97M-V_eV": 1.73}, {"dissociative ionisation": "e⁻ + HfH4 → HfH3 + H⁺ + 2 e⁻", "eV": {"ωB97M-V": 16.84, "PBE0-D3(BJ)": 16.87, "r²SCAN-D4": 16.87, "B2GP-PLYP-D3(BJ)": 16.89, "CCSD(T)": 16.98}, "agreement": "They agree on its sign, and span 0.14 eV (1% of ωB97M-V's).", "of_which_eV": {"zero-point": -0.23, "spin–orbit": 0.0}, "dissociation_energy_of_HfH4⁺_into_these_in_ωB97M-V_eV": 7.88}, {"dissociative attachment": "e⁻ + HfH4 → HfH3⁻ + H", "eV": {"ωB97M-V": 2.95, "PBE0-D3(BJ)": 2.72, "r²SCAN-D4": 2.66, "B2GP-PLYP-D3(BJ)": 2.82, "CCSD(T)": 2.75}, "agreement": "They agree on its sign, and span 0.29 eV (10% of ωB97M-V's).", "of_which_eV": {"zero-point": -0.32, "spin–orbit": -0.07}, "dissociation_energy_of_HfH4⁻_into_these_in_ωB97M-V_eV": 3.45}, {"dissociative attachment": "e⁻ + HfH4 → HfH3 + H⁻", "eV": {"ωB97M-V": 2.63, "PBE0-D3(BJ)": 2.65, "r²SCAN-D4": 2.59, "B2GP-PLYP-D3(BJ)": 2.8, "CCSD(T)": 2.66}, "agreement": "They agree on its sign, and span 0.21 eV (8% of ωB97M-V's).", "of_which_eV": {"zero-point": -0.23, "spin–orbit": 0.0}, "dissociation_energy_of_HfH4⁻_into_these_in_ωB97M-V_eV": 3.13}, {"ion pair": "e⁻ + HfH4 → HfH3⁺ + H⁻ + e⁻", "eV": {"ωB97M-V": 9.93, "PBE0-D3(BJ)": 10.0, "r²SCAN-D4": 10.04, "B2GP-PLYP-D3(BJ)": 10.12, "CCSD(T)": 9.97}, "agreement": "They agree on its sign, and span 0.19 eV (2% of ωB97M-V's).", "of_which_eV": {"zero-point": -0.16, "spin–orbit": 0.0}}]}], "notes": ["In ωB97M-V the lowest dissociative ionisation here is e⁻ + HfH4 → HfH3⁺ + H + 2 e⁻, at 10.70 eV. It's the lowest in the other methods too.", "In ωB97M-V the lowest dissociative attachment here is e⁻ + HfH4 → HfH3 + H⁻, at 2.63 eV. It's the lowest in the other methods too."]}, "structures": [{"species": "HfH4", "spin": "singlet", "in_ωB97X-D3(BJ)": {"parts": [{"part": "Hf", "count": 1, "Hirshfeld_charge_e": 0.75}, {"part": "H", "count": 4, "distances_Å": {"Hf–H": 1.849}, "Hirshfeld_charge_e": -0.19}], "angles_degrees": {"H–Hf–H": [109, 110]}, "zero_point_energy_eV": 0.619, "harmonic_wavenumbers_cm⁻¹": "558 558 558 664 664 1726 1726 1726 1803", "atoms_Å": "Hf 0.000 0.000 0.000; H 0.449 -1.793 0.049; H 0.054 0.601 -1.748; H 1.202 0.966 1.022; H -1.706 0.228 0.677"}}, {"species": "HfH4⁺", "spin": "doublet", "⟨S²⟩_in_ωB97M-V": 0.75, "starts_relaxed": {"by the learned potential": 20, "by DFT": 8}, "in_ωB97X-D3(BJ)": {"parts": [{"part": "Hf", "count": 1, "Hirshfeld_charge_e": 1.04, "Hirshfeld_spin": 0.94}, {"part": "H", "count": 2, "distances_Å": {"Hf–H": 1.799}, "Hirshfeld_charge_e": -0.12, "Hirshfeld_spin": 0.01}, {"part": "H", "count": 1, "distances_Å": {"Hf–H": 2.302}, "Hirshfeld_charge_e": 0.1, "Hirshfeld_spin": 0.03}, {"part": "H", "count": 1, "distances_Å": {"Hf–H": 2.341}, "Hirshfeld_charge_e": 0.09, "Hirshfeld_spin": 0.02}], "angles_degrees": {"H–Hf–H": [19, 106, 113, 121]}, "zero_point_energy_eV": 0.699, "harmonic_wavenumbers_cm⁻¹": "261 272 402 607 914 1063 1857 1875 4022", "atoms_Å": "Hf 0.000 0.000 0.000; H 1.266 -0.875 0.932; H 0.833 1.351 -0.846; H -1.751 0.711 1.315; H -2.166 0.260 0.850"}}, {"species": "HfH4⁻", "spin": "doublet", "⟨S²⟩_in_ωB97M-V": 0.75, "starts_relaxed": {"by the learned potential": 20, "by DFT": 8}, "in_ωB97X-D3(BJ)": {"parts": [{"part": "Hf", "count": 1, "Hirshfeld_charge_e": 0.09, "Hirshfeld_spin": 0.92}, {"part": "H", "count": 4, "distances_Å": {"Hf–H": 1.943}, "Hirshfeld_charge_e": -0.27, "Hirshfeld_spin": 0.02}], "angles_degrees": {"H–Hf–H": [102, 126]}, "zero_point_energy_eV": 0.503, "harmonic_wavenumbers_cm⁻¹": "391 426 426 440 612 1420 1422 1424 1547", "atoms_Å": "Hf 0.000 0.000 0.000; H 0.435 -1.867 0.322; H -0.034 0.889 -1.726; H 1.468 0.913 0.886; H -1.870 0.066 0.518"}}], "notes_on_the_results": {"doubts": ["The triplet of HfH3⁻ lies too close to its singlet to be sure of its spin.", "In the reference determinant of CCSD(T), HfH3⁻ is a mixture of spins (⟨S²⟩ is 0.38, against 0.00 for a pure singlet), which makes CCSD(T) less sure."]}, "run_times": ["ωB97X-D3(BJ) relaxations of a neutral species, with its vibrations, and its single points in four functionals and with spin–orbit coupling, and its ions at that structure, its Hartree–Fock orbitals and its dipole in small fields, in PySCF, 3 runs (1 to 5 atoms): 6 to 295 s each on 4 vCPUs (AMD EPYC).", "CCSD(T) in a quadruple-zeta basis, in PySCF, 9 runs (1 to 5 atoms): 4 to 170 s each on 4 vCPUs (AMD EPYC, Intel Xeon).", "search over the ions' shapes, conformers and spins, with the learned potential OrbMol-v2, 2 runs (4 to 5 atoms): 20 to 35 s each on 4 vCPUs (AMD EPYC).", "ωB97X-D3(BJ) relaxations of a cation, with its vibrations, and its single points in four functionals and with spin–orbit coupling, in PySCF, 3 runs (1 to 5 atoms): 4 to 194 s each on 4 vCPUs (AMD EPYC).", "ωB97X-D3(BJ) relaxations of an anion, with its vibrations, and its single points in four functionals and with spin–orbit coupling, in PySCF, 3 runs (1 to 5 atoms): 4 to 358 s each on 4 vCPUs (AMD EPYC)."]}